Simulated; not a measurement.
{"formula": "Zr3IrN", "space_group": "Cmcm", "property": "relaxed structure and formation energy", "method": {"name": "r²SCAN", "program": "dft", "known_error": "On compounds other than oxides and halides in our tests, it missed measured formation enthalpies by 0.06 eV per atom and volumes by 1.6% on average. Its competing phases and elements may have used any of our builds. Put on one zero, their energies agreed within 0.13 meV per atom in nine of ten, but about one magnetic run in fifty ended in another state."}, "notes": ["A learned potential took the relaxation's first steps, and DFT finished it. No distortion of lower symmetry was looked for, except any that an order of spins or orbitals brings, so the crystal may be unstable against one.", "The values with spin–orbit coupling rest on a further run, with no atom moved. All the others leave it out.", "The hull is built from a list of measured and predicted phases of these elements, in the same method. Most of those were relaxed by a learned potential and then loosely by DFT, which in a few left the potential's cell as it was.", "In our tests the cohesive energies of 22 transition metals missed by 0.4 eV per atom on average, and a compound carries its elements' errors in proportion.", "The states at the Fermi level are averaged over about 0.1 eV.", "A label such as Zr1 counts that element's sites, in the structure's order.", "The formation energy is relative to ω-Zr (lower in r²SCAN than its usual form), fcc Ir and N₂ molecules.", "Our list of phases has no other structure of this formula, so none was compared."], "structure": {"cell": {"a": 3.302, "b": 11.561, "c": 8.875}, "sites": [["Zr", "4c", 0, 0.0568, 0.25], ["Zr", "8f", 0, 0.3699, 0.0582], ["Ir", "4c", 0, 0.7464, 0.25], ["N", "4a", 0, 0, 0]], "relaxed_in": "r²SCAN", "before_relaxation": {"source": "a calculated one from the Alexandria database", "space_group": "Cmcm", "cell": {"a": 3.332, "b": 11.575, "c": 8.916}, "sites": [["Zr", "4c", 0, 0.0567, 0.25], ["Zr", "8f", 0, 0.3694, 0.0574], ["Ir", "4c", 0, 0.7463, 0.25], ["N", "4a", 0, 0, 0]]}}, "values": {"formation_energy_eV_per_atom": -1.27, "energy_above_hull_meV_per_atom": 0, "cohesive_energy_eV_per_atom": 7.07, "band_gap_eV": 0.0, "states_at_fermi_level_per_eV_per_atom": 0.5, "unenhanced_sommerfeld_coefficient_mJ_per_K2_per_mol_of_atoms": 1.17, "density_g_per_cm3": 9.41, "volume_Å3_per_atom": 16.94, "magnetic_order": "none", "formation_energy_with_spin_orbit_eV_per_atom": -1.272, "band_gap_with_spin_orbit_eV": 0.0, "states_at_fermi_level_with_spin_orbit_per_eV_per_atom": 0.47, "dimensions_of_bonding": 3, "is_polar": false, "nearest_neighbours_Å": {"Zr–N": 2.29, "Zr–Ir": 2.74}, "neighbours": {"Zr1": "2 N at 2.31 Å (147° apart), 2 Ir at 2.74 Å and 10 Zr (4 at 3.21, 2 at 3.30 and 4 at 3.31 Å)", "Zr2": "2 N at 2.29 Å (92° apart), 3 Ir (2 at 2.77 and 1 at 3.05 Å) and 10 Zr at 3.18 to 3.41 Å", "Ir": "8 Zr (2 at 2.74, 4 at 2.77 and 2 at 3.05 Å)", "N": "6 Zr (4 at 2.29 and 2 at 2.31 Å) [NZr₆ octahedron]"}, "shortest_distances_of_other_pairs_Å": {"Ir–Ir": 3.3}, "lowest_mixture_of_other_formulas": [{"formula": "Zr4Ir2N", "space_group": "Fd-3m", "share_of_atoms": 0.7, "formation_energy_eV_per_atom": -1.2, "structure_is_from": "the Materials Project"}, {"formula": "Zr2N", "space_group": "P4_2/mnm", "share_of_atoms": 0.3, "formation_energy_eV_per_atom": -1.38, "structure_is_from": "the Materials Project"}], "energy_above_that_mixture_meV_per_atom": -16}, "notes_on_the_results": {"notes": ["The relaxed crystal is itself among the listed phases, one from Alexandria.", "No lower state came from starting with parallel or opposed spins."]}, "run_times": {"relaxation_and_ground_state": ["The learned potential PET-MAD, first guess at the structure, which DFT may not use (10 atoms): 12 s on 4 vCPUs (AMD EPYC).", "r²SCAN single point, 11 runs: from 5 s (10 atoms, 180 k-points, light settings) to 1.8 min (10 atoms, 180 k-points, spin-polarised, light settings) on 4 vCPUs, summing to 5.7 min.", "r²SCAN single point (20 atoms, 96 k-points, spin-polarised, light settings): 18 s on 16 vCPUs (Intel Xeon).", "r²SCAN relaxation, 2 runs (10 atoms, 6 steps): 22 s (600 k-points) and 85 s (288 k-points) on 4 vCPUs (AMD EPYC).", "r²SCAN single point with band energies (10 atoms, 288 k-points, bands at 242 k-points): 23 s on 4 vCPUs (Intel Xeon 6975P-C).", "r²SCAN single point with density of states (10 atoms, 108 k-points, 864-point k-mesh for the density of states): 18 s on 4 vCPUs (Intel Xeon 6975P-C).", "r²SCAN+SOC single point with density of states (10 atoms, 108 k-points, 864-point k-mesh for the density of states): 3 s on one H100 GPU.", "Together these used 38 vCPU-minutes and 3 s of an H100."]}}